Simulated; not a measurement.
{"material": "amorphous In₄₀Ga₂₆Sn₂₃Zn₁₁ oxide", "family": "amorphous oxide semiconductors", "design": {"base": "In", "second": "Zn", "second_percent": 11, "third": "Sn", "third_percent": 23, "fourth": "Ga", "fourth_percent": 26}, "nominal_atomic_percent": {"Ga": 10.16, "In": 15.62, "O": 60.94, "Sn": 8.98, "Zn": 4.3}, "method": "One cell of this glass, which learned potentials quenched from the melt and DFT then relaxed. One cell's values scatter about the glass's. Springs kept the hot anions from pairing. So fast a quench leaves more disorder than a real glass has, and the composition may really crystallise or unmix. VASP then calculated the cells in r²SCAN+rVV10 at one k-point, without spin. A cell counts as relaxed if no force is over 0.15 eV/Å. A learned potential proposes how the ions follow a strain or a field, and directions in which it slides are pinned. That can leave one cell's modulus a fifth too high. The moduli are Voigt's averages, an upper bound. Neighbours are counted within 1.32 times the cation's usual distance to its three nearest anions, and their means are over the cations. The mean bond length averages each kind of bond's median. The formation energy is from the elements' crystals and molecules, whose runs had their own cutoff and k-meshes, with no correction. The electrons' responses are plain r²SCAN's. ε∞ is from our DFT code, by perturbation theory on a 3×3×3 mesh, with the cells as VASP had relaxed them. The ions' part of κ is VASP's, with Born charges from a finite field at one k-point. The spectrum is VASP's, of independent electrons on a 3×3×3 mesh, with the empty bands raised by HSE06's shift. Tauc's line is fitted where α is 30,000 to 200,000 per cm, and no gap is given where it ends well below the cells' lowest transitions. The index is at 633 nm, from our DFT code's ε∞, with that spectrum's dispersion.", "check_against_measurements": {"summary": "Against measurements on dense films and bulk glasses of oxides and oxynitrides, this method's mean error, and its root-mean-square error in a change, were: density 1% low and 5% (45 cases); Young's modulus 18% low and 21% (29 cases); index 1% high and 3% (34 cases); dielectric constant κ 3% low and 37% (76 cases); Tauc gap 13% low and 23% (31 cases, and 1 with no value). Over amorphous materials of all sorts, they were 1% high and 2% for 50 bond lengths, and 1% high and 13% for 53 coordination numbers. No formation energy or thermal conductivity was compared. Those cases had ε∞ from VASP's finite field at one k-point, so the index and κ with our DFT code's ε∞ haven't been compared with measurements.", "properties": {"density": {"bar": "met", "least_change_taken_as_resolved": "12%"}, "Young's modulus": {"bar": "missed, with an error in a change of 21% (23% among films), against a bar of 11% and 64% for predicting no change", "least_change_taken_as_resolved": "26%"}, "refractive index": {"bar": "missed, with an error in a change of 4.1% among films, against a bar of 3.5% and 19% for predicting no change", "least_change_taken_as_resolved": "7%"}, "dielectric constant κ": {"bar": "missed, with an error in a change of 37% (45% among films), against a bar of 15% and 90% for predicting no change", "least_change_taken_as_resolved": "57%"}, "mean bond length": {"bar": "missed, with an error in a change of 2.7% among films, against a bar of 2% and 22% for predicting no change", "least_change_taken_as_resolved": "4%"}, "mean coordination number": {"bar": "missed, with an error in a change of 13% (15% among films), against a bar of 10% and 69% for predicting no change", "least_change_taken_as_resolved": "17%"}}}, "atoms_in_the_cell": {"Ga": 10, "In": 16, "O": 61, "Sn": 9, "Zn": 4}, "density_g_per_cm3": 6.423, "youngs_modulus_gpa": 114.871, "mean_coordination": 5.436, "mean_bond_length_angstrom": 2.062, "formation_energy_ev_per_atom": -1.824, "static_dielectric_constant": 15.749, "refractive_index": 2.109, "bulk_modulus_gpa": 112.49, "shear_modulus_gpa": 43.191, "electronic_dielectric_constant": 4.238, "hse06_gap_between_levels_at_gamma_ev": 2.4, "failures": [], "structure_from_the_learned_potential": {"cubic_cell_side_angstrom": 10.799, "positions_angstrom": {"Ga": [[7.457, 2.987, 0.398], [10.586, 0.268, 3.337], [8.708, 5.688, 3.264], [2.954, 2.075, 7.536], [6.061, 7.47, 4.486], [9.808, 8.262, 5.274], [2.703, 9.803, 8.841], [9.649, 5.758, 9.922], [1.605, 7.421, 6.761], [0.291, 5.209, 4.553]], "In": [[2.322, 5.54, 2.276], [10.563, 8.135, 2.113], [4.793, 7.283, 10.639], [0.452, 4.192, 7.395], [6.011, 2.707, 5.709], [8.17, 3.239, 8.073], [2.786, 3.382, 0.001], [3.002, 8.406, 2.976], [3.616, 4.943, 5.526], [10.345, 8.803, 9.705], [7.531, 10.577, 3.779], [5.471, 1.315, 8.903], [5.572, 5.22, 2.514], [1.923, 6.669, 9.928], [1.829, 0.443, 0.985], [5.017, 4.621, 8.759]], "O": [[8.008, 3.163, 5.954], [1.234, 10.178, 10.009], [0.188, 7.255, 0.173], [3.386, 9.812, 1.49], [4.414, 6.772, 3.702], [8.943, 6.836, 1.855], [0.485, 5.234, 9.17], [6.302, 6.396, 0.952], [10.743, 3.528, 5.382], [6.008, 8.989, 0.332], [0.535, 0.933, 4.969], [8.961, 1.903, 0.711], [0.702, 8.675, 5.797], [1.764, 0.676, 7.709], [7.017, 5.898, 3.824], [6.845, 8.66, 3.166], [3.369, 6.778, 6.609], [5.181, 4.249, 6.791], [0.843, 5.867, 6.233], [7.211, 1.26, 7.844], [4.122, 10.756, 9.698], [2.809, 9.833, 4.464], [9.047, 4.329, 0.153], [1.216, 4.474, 0.92], [8.844, 0.066, 5.882], [4.509, 1.371, 6.827], [3.501, 1.635, 4.177], [8.836, 8.349, 6.878], [3.075, 7.105, 1.082], [3.448, 9.621, 7.082], [6.405, 3.341, 1.838], [8.935, 9.363, 0.853], [9.008, 1.284, 3.575], [8.674, 7.377, 9.617], [9.687, 6.513, 4.616], [6.634, 3.412, 9.512], [3.855, 4.136, 1.815], [3.857, 2.725, 9.073], [6.204, 0.767, 5.029], [8.697, 5.265, 8.132], [9.525, 9.334, 3.772], [9.338, 10.535, 9.045], [3.505, 5.279, 9.969], [6.313, 6.887, 6.304], [0.973, 2.113, 10.545], [10.019, 4.429, 2.956], [6.562, 9.008, 8.123], [1.28, 7.122, 3.211], [6.56, 0.986, 10.707], [5.383, 9.006, 5.437], [5.065, 3.791, 4.161], [2.374, 3.587, 6.774], [3.681, 1.644, 1.04], [2.048, 4.505, 4.096], [1.162, 8.051, 8.441], [10.078, 2.387, 7.754], [5.759, 0.563, 2.524], [0.74, 1.864, 2.441], [3.635, 8.097, 9.137], [0.722, 9.976, 2.202], [5.814, 6.572, 8.803]], "Sn": [[4.357, 10.757, 5.272], [4.821, 8.078, 7.283], [8.015, 10.228, 7.519], [5.011, 10.686, 0.769], [7.466, 8.032, 1.309], [9.55, 1.933, 5.508], [4.71, 2.36, 2.688], [10.478, 3.198, 1.24], [7.624, 6.995, 7.875]], "Zn": [[1.677, 2.474, 4.195], [8.363, 0.196, 0.029], [1.529, 10.373, 5.973], [0.253, 1.079, 8.991]]}}, "structure_relaxed_by_dft": {"cubic_cell_side_angstrom": 10.776, "positions_angstrom": {"Ga": [[7.445, 2.973, 0.391], [10.574, 0.253, 3.337], [8.678, 5.645, 3.273], [2.932, 2.075, 7.513], [6.047, 7.448, 4.47], [9.774, 8.248, 5.274], [2.672, 9.782, 8.821], [9.656, 5.768, 9.95], [1.623, 7.433, 6.747], [0.318, 5.235, 4.516]], "In": [[2.345, 5.513, 2.27], [10.523, 8.094, 2.123], [4.771, 7.258, 10.622], [0.44, 4.209, 7.362], [6.007, 2.692, 5.695], [8.154, 3.259, 8.046], [2.775, 3.368, 10.765], [2.942, 8.385, 2.977], [3.619, 4.953, 5.496], [10.306, 8.797, 9.695], [7.513, 10.551, 3.733], [5.449, 1.313, 8.869], [5.559, 5.186, 2.519], [1.914, 6.661, 9.907], [1.836, 0.43, 0.996], [5.003, 4.622, 8.727]], "O": [[7.991, 3.18, 5.925], [1.21, 10.152, 10.018], [0.158, 7.21, 0.167], [3.396, 9.778, 1.503], [4.372, 6.72, 3.718], [8.912, 6.79, 1.851], [0.505, 5.225, 9.146], [6.272, 6.367, 0.961], [10.715, 3.551, 5.361], [6.0, 8.96, 0.305], [0.54, 0.948, 4.962], [8.957, 1.885, 0.702], [0.695, 8.675, 5.777], [1.745, 0.669, 7.715], [6.985, 5.867, 3.838], [6.831, 8.621, 3.132], [3.384, 6.769, 6.603], [5.18, 4.246, 6.765], [0.869, 5.878, 6.207], [7.189, 1.289, 7.809], [4.098, 10.736, 9.672], [2.797, 9.804, 4.457], [9.028, 4.315, 0.157], [1.213, 4.47, 0.919], [8.85, 0.075, 5.87], [4.489, 1.357, 6.801], [3.497, 1.596, 4.138], [8.814, 8.343, 6.894], [3.04, 7.107, 1.088], [3.428, 9.592, 7.057], [6.416, 3.317, 1.857], [8.93, 9.344, 0.86], [8.99, 1.291, 3.555], [8.612, 7.372, 9.644], [9.639, 6.499, 4.62], [6.623, 3.428, 9.489], [3.862, 4.112, 1.786], [3.85, 2.726, 9.046], [6.208, 0.748, 5.018], [8.718, 5.272, 8.113], [9.487, 9.313, 3.759], [9.3, 10.525, 9.02], [3.502, 5.275, 9.954], [6.321, 6.88, 6.3], [0.976, 2.112, 10.521], [10.006, 4.404, 2.942], [6.517, 9.036, 8.108], [1.24, 7.048, 3.23], [6.545, 0.994, 10.67], [5.382, 8.989, 5.413], [5.043, 3.763, 4.155], [2.37, 3.596, 6.75], [3.686, 1.63, 1.029], [2.068, 4.478, 4.076], [1.142, 8.061, 8.428], [10.051, 2.394, 7.731], [5.768, 0.546, 2.505], [0.755, 1.84, 2.429], [3.615, 8.079, 9.121], [0.772, 9.903, 2.237], [5.816, 6.569, 8.799]], "Sn": [[4.35, 10.729, 5.249], [4.823, 8.072, 7.276], [7.986, 10.228, 7.489], [5.005, 10.652, 0.753], [7.456, 7.995, 1.273], [9.533, 1.95, 5.486], [4.712, 2.338, 2.674], [10.461, 3.185, 1.24], [7.619, 6.976, 7.877]], "Zn": [[1.689, 2.473, 4.189], [8.336, 0.192, 0.026], [1.522, 10.368, 5.973], [0.229, 1.092, 8.98]]}}, "run_times": ["r²SCAN response to a field in our DFT code, 4 runs (100 to 102 atoms): 26 to 31 s each on one H100."]}